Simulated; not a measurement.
{"formula": "Ca3Mn2O6", "space_group": "I4/mmm", "property": "surface energy and band edges", "of": {"face": "(1 0 3)", "terminations": ["2 O, with Mn at 0.11 Å and Ca at 0.81 Å beneath it as cut", "O, with Ca at 1.12 Å beneath it as cut"]}, "method": {"name": "r²SCAN+U (U = 1.7 eV on Mn) on a slab", "program": "dft"}, "notes": ["The cut isn't flat, but goes round some atoms.", "The cut breaks 24.1 Ca–O (2.43 to 2.74 Å) and 7.2 Mn–O (1.88 to 2.00 Å) bonds per nm², for the two new faces together.", "The slab's two sides differ, so its energy and stress are their means, and any pair of numbers is in the order of the terminations.", "The slab is bare and stoichiometric. A learned potential (PET-OMat) chose its cut and starting positions, from which r²SCAN+U relaxed it, with its middle held.", "The remaining notes are on the crystal's structure and ground state.", "In our tests on oxides, the gap in r²SCAN with a U missed measured ones by 0.5 eV on average, and was about as often too wide as too narrow.", "r²SCAN+U can choose the wrong magnetic order, or give one to a crystal that really has none."], "caution": "Some of these results are doubtful; see the notes after them.", "values": {"mean_surface_energy_J_per_m2": null, "ionisation_energy_eV": null, "electron_affinity_eV": null}, "structure": {"cell": {"a": 3.733, "c": 19.165}, "sites": [["Ca", "2a", 0, 0, 0], ["Ca", "4e", 0, 0, 0.1854], ["Mn", "4e", 0, 0, 0.4056], ["O", "4e", 0, 0, 0.3014], ["O", "8g", 0, 0.5, 0.0809]], "relaxed_in": "r²SCAN+U (U = 1.7 eV on Mn)", "starting_structure": "a calculated one from the Alexandria database", "slab": {"atoms": 132, "thickness_A": 19.3, "surface_cell": {"a": 7.47, "b": 11.25, "gamma": 80.4}}}, "ground_state": {"method": "r²SCAN+U", "program": "dft", "energy_above_hull_meV_per_atom": 62, "magnetic_order": "antiferromagnetic"}, "notes_on_the_results": {"notes": ["More than 3.5 Å below the face, neighbouring atoms move 0.7 Å against each other as the slab relaxes, so it may no longer be a piece of this crystal. So its figures are unreliable, and none is given as a value.", "In the slab's middle, the orbitals that have a U started from the crystal's own filling. Near its faces they went on from a thinner slab's, which had started from that too. The free atoms were slightly shaken. Some or all of the outer Mn ions ended in another filling than the crystal's. The outer ions' other fillings weren't searched, and one may lie lower.", "The remaining notes are on the crystal's structure and ground state.", "Another structure of this formula, one built by analogy in space group R-3c, lies 52 meV per atom below the crystal."], "on_the_method": {"known_error": "None applies, since it gives no value."}}, "run_times": {"this_property": ["The learned potential PET-OMat, first guess at the structure, which DFT may not use (22 atoms): 15 s on 4 vCPUs (AMD EPYC).", "The learned potential PET-OMat, screening and relaxations of candidate slabs, 4 runs: from 2.4 min (at most 96 atoms, 1 face) to 8.2 min (at most 96 atoms, 9 faces) on 16 vCPUs (AMD EPYC), summing to 16 min.", "r²SCAN+U relaxation in a fixed cell, 15 runs (spin-polarised): from 45 s (22 atoms, 48 k-points, 6 steps) to 11 min (132 atoms, 6 k-points, cell with vacuum, 9 steps) on 16 vCPUs (Intel Xeon), summing to 65 min.", "r²SCAN+U single point, 3 runs (22 atoms, spin-polarised): from 49 s (48 k-points) to 51 s (63 k-points) on 4 vCPUs (Intel Xeon), summing to 2.5 min.", "r²SCAN+U single point, 19 runs (spin-polarised): from 24 s (22 atoms, 120 k-points) to 15 min (132 atoms, 6 k-points, cell with vacuum) on 16 vCPUs (Intel Xeon), summing to 62 min.", "r²SCAN+U single point (132 atoms, 40 k-points, spin-polarised, cell with vacuum): 56 min on 32 vCPUs (Intel Xeon).", "r²SCAN+U single point with band energies, 5 runs (spin-polarised, cell with vacuum): from 5.4 min (66 atoms, 16 k-points, bands at 38 k-points) to 17 min (132 atoms, 12 k-points, bands at 17 k-points) on 16 vCPUs (Intel Xeon), summing to 60 min.", "r²SCAN+U single point with band energies (22 atoms, 36 k-points, bands at 1 k-point, spin-polarised): 24 s on 4 vCPUs (Intel Xeon).", "HSE06 single point with band energies (22 atoms, 36 k-points, bands at 2 k-points, spin-polarised): 68 s on 16 vCPUs (Intel Xeon).", "HSE06 single point (66 atoms, 6 k-points, spin-polarised, cell with vacuum): 1.8 h on 32 vCPUs (Intel Xeon).", "HSE06 single point, 2 runs (44 atoms, 9 k-points, spin-polarised, cell with vacuum): 17 to 50 min each on 16 vCPUs.", "HSE06 single point, unfinished (88 atoms, 6 k-points, spin-polarised, cell with vacuum): 5.0 h on 32 vCPUs (Intel Xeon).", "Together these used 321 vCPU-hours.", "These runs were for 5 cuts of its faces together."]}}